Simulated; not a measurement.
{"formula": "Sc3Ag2Ga3", "space_group": "Cmcm", "property": "relaxed structure and formation energy", "method": {"name": "r²SCAN", "program": "dft", "known_error": "On alloys and other crystals with few anions or none in our tests, it missed measured formation enthalpies by 0.05 eV per atom and volumes by 1.5% on average. Its competing phases and elements may have used any of our builds. Put on one zero, their energies agreed within 0.13 meV per atom in nine of ten, but about one magnetic run in fifty ended in another state."}, "notes": ["A learned potential took the relaxation's first steps, and DFT finished it. No distortion of lower symmetry was looked for, except any that an order of spins or orbitals brings, so the crystal may be unstable against one.", "The hull is built from a list of measured and predicted phases of these elements, in the same method. Most of those were relaxed by a learned potential and then loosely by DFT, which in a few left the potential's cell as it was.", "In our tests the cohesive energies of 22 transition metals missed by 0.4 eV per atom on average, and a compound carries its elements' errors in proportion.", "The states at the Fermi level are averaged over about 0.1 eV.", "A label such as Sc1 counts that element's sites, in the structure's order.", "The formation energy is relative to hcp Sc (ferromagnetic in r²SCAN, unlike the real metal; the moments lower that metal by about 40 meV per Sc atom), fcc Ag and α-Ga.", "Our list of phases has no other structure of this formula, so none was compared."], "values": {"formation_energy_eV_per_atom": -0.49, "energy_above_hull_meV_per_atom": 39, "cohesive_energy_eV_per_atom": 3.78, "band_gap_eV": 0.0, "states_at_fermi_level_per_eV_per_atom": 0.58, "unenhanced_sommerfeld_coefficient_mJ_per_K2_per_mol_of_atoms": 1.36, "density_g_per_cm3": 6.13, "volume_Å3_per_atom": 18.96, "magnetic_order": "none", "dimensions_of_bonding": 3, "is_polar": false, "nearest_neighbours_Å": {"Ga–Ga": 2.46, "Ag–Ga": 2.55, "Sc–Ga": 2.83}, "neighbours": {"Sc1": "5 Ga (2 at 2.83, 1 at 3.01 and 2 at 3.07 Å), 4 Ag at 3.05 Å and 2 Sc at 3.31 Å", "Sc2": "6 Ga (2 at 2.89, 2 at 2.94 and 2 at 3.06 Å), 4 Ag (2 at 3.02, 1 at 3.10 and 1 at 3.19 Å) and 2 Sc at 3.31 and 3.44 Å", "Ag": "4 Ga (2 at 2.55, 1 at 2.68 and 1 at 2.73 Å) and 6 Sc at 3.02 to 3.19 Å", "Ga1": "2 Ag at 2.68 Å and 7 Sc (4 at 2.89, 1 at 3.01 and 2 at 3.07 Å)", "Ga2": "1 Ga at 2.46 Å, 3 Ag (2 at 2.55 and 1 at 2.73 Å) and 5 Sc (1 at 2.83, 2 at 2.94 and 2 at 3.06 Å)"}, "shortest_distances_of_other_pairs_Å": {"Ag–Ag": 3.42}, "lowest_mixture_of_other_formulas": [{"formula": "Sc2AgGa2", "space_group": "P4/mbm", "share_of_atoms": 0.625, "formation_energy_eV_per_atom": -0.562, "structure_is_from": "OQMD"}, {"formula": "ScAgGa", "space_group": "Imm2", "share_of_atoms": 0.375, "formation_energy_eV_per_atom": -0.474, "structure_is_by_analogy": true}], "energy_above_that_mixture_meV_per_atom": 39}, "structure": {"cell": {"a": 4.249, "b": 10.452, "c": 13.659}, "sites": [["Sc", "4c", 0, 0.1637, 0.25], ["Sc", "8f", 0, 0.4234, 0.1115], ["Ag", "8f", 0, 0.2808, 0.595], ["Ga", "4c", 0, 0.8757, 0.25], ["Ga", "8f", 0, 0.0994, 0.0484]], "relaxed_in": "r²SCAN", "before_relaxation": {"source": "a calculated one from the Alexandria database", "space_group": "Cmcm", "cell": {"a": 4.299, "b": 10.557, "c": 13.614}, "sites": [["Sc", "4c", 0, 0.1698, 0.25], ["Sc", "8f", 0, 0.4267, 0.112], ["Ag", "8f", 0, 0.2787, 0.5941], ["Ga", "4c", 0, 0.8807, 0.25], ["Ga", "8f", 0, 0.0979, 0.0508]]}}, "notes_on_the_results": {"notes": ["No lower state came from starting with parallel or opposed spins."]}, "run_times": {"relaxation_and_ground_state": ["The learned potential PET-MAD, first guess at the structure, which DFT may not use (16 atoms): 17 s on 4 vCPUs (AMD EPYC).", "r²SCAN single point, 2 runs (16 atoms): 26 s (120 k-points, light settings) and 44 s (40 k-points, spin-polarised) on 4 vCPUs (Intel Xeon).", "r²SCAN single point, 10 runs: from 8 s to 33 s (both of those: 16 atoms, 120 k-points, spin-polarised, light settings) on 16 vCPUs, summing to 3.0 min.", "r²SCAN relaxation (16 atoms, 180 k-points, 6 steps): 34 s on 16 vCPUs (Intel Xeon).", "r²SCAN single point with band energies (16 atoms, 160 k-points, bands at 147 k-points): 33 s on 16 vCPUs (Intel Xeon).", "Together these used 72 vCPU-minutes."]}}